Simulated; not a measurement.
{"formula": "SrAgZnGe2", "space_group": "I-4m2", "property": "electric field gradients and quadrupole couplings", "method": {"name": "r²SCAN", "program": "dft", "known_error": "In our tests on 74 crystals, 83 quadrupole couplings of various elements lay typically 10% from the measured ones, and within 25% four times in five, though small ones can be far off."}, "notes": ["The gradients are for atoms at rest. Vzz is the tensor's principal value of largest size. A coupling is the size of eQVzz/h, for the isotope's tabulated quadrupole moment Q (Stone, IAEA, INDC(NDS)-0833, 2021)."], "caution": "Some of these results are doubtful; see the notes after them.", "structure": {"cell": {"a": 4.377, "c": 10.887}, "sites": [["Sr", "2a", 0, 0, 0], ["Ag", "2c", 0, 0.5, 0.25], ["Zn", "2d", 0, 0.5, 0.75], ["Ge", "4e", 0, 0, 0.3852]], "relaxed_in": "r²SCAN", "starting_structure": "a calculated one from the Open Quantum Materials Database"}, "values": {"sites": {"Sr": {"Vzz_1e21_V_per_m2": 1.48, "asymmetry": 0.0, "isotope": "87Sr", "quadrupole_coupling_size_MHz": 10.9, "highest_NQR_line_MHz": 1.82}, "Ag": {"Vzz_1e21_V_per_m2": -4.02, "asymmetry": 0.0}, "Zn": {"Vzz_1e21_V_per_m2": -2.42, "asymmetry": 0.0, "Vzz_axis": "along c", "isotope": "67Zn", "quadrupole_coupling_size_MHz": 7.14, "highest_NQR_line_MHz": 2.14}, "Ge": {"Vzz_1e21_V_per_m2": 5.2, "asymmetry": 0.35, "isotope": "73Ge", "quadrupole_coupling_size_MHz": 24.6, "highest_NQR_line_MHz": 4.06}}}, "ground_state": {"method": "r²SCAN", "program": "dft", "energy_above_hull_meV_per_atom": 0, "magnetic_order": "none"}, "notes_on_the_results": {"notes": ["At Sr, Ag and Ge, a coarser mesh of k-points may change the gradient by up to a quarter, or by 0.04 × 10²¹ V/m² where it is small."]}, "run_times": {"this_property": ["r²SCAN single point with electric field gradients, 2 runs (5 atoms): 24 s (1,944 k-points) and 40 s (4,000 k-points) on 4 vCPUs (AMD EPYC)."]}}